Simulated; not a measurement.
{"formula": "Rb2AgNbS4", "space_group": "Fddd", "property": "point defect", "of": {"defect": "N on S's site"}, "method": {"name": "HSE06 supercell at one k-point, with the atoms held where r²SCAN+rVV10 left them after a search in PBEsol, and corrected for its size", "program": "VASP 6.6.1, with our DFT code for the band gap and the permittivities, and pydefect 0.10.1 for the correction", "known_error": "Only two deep acceptors' levels were checked, which were 0.06 and 0.13 eV deeper than measured; it binds localised holes less deeply than our study in r²SCAN, by up to 2 eV in the widest gaps."}, "notes": ["Charges from +1 to −1 were calculated, in a supercell of 48 atoms whose images lie 11.1 Å apart. There, at one mean-value k-point, away from Γ, VASP relaxed nine defect structures with PBEsol, and then, with r²SCAN+rVV10, the best at each charge that the defect held. A relaxation stops, often at its first step in the second functional, once it is predicted to gain under 4 meV more in the first or 8 meV in the second, and that gain is counted. One that runs out of steps may have up to 50 meV left. The size correction (after Kumagai and Oba) uses a static permittivity of 5.6 to 7.9 by axis.", "Only the nearest neighbours are listed, so longer bonds may be left out.", "The remaining notes are on the crystal's structure and ground state.", "r²SCAN+rVV10 puts Cu's and Ag's filled d levels too high, so such a compound's gap is typically 0.6 to 1.1 eV too narrow, and can close."], "caution": "Some of these results are doubtful; see the notes after them.", "values": {"host_band_gap_eV": 3.13, "stable_charges": [0, -1], "further_charges_may_be_stable": true, "transition_levels": [{"charges": "0/-1", "above_valence_band_eV": 0.89, "below_conduction_band_eV": 2.24}]}, "structure": {"origin_choice": 2, "cell": {"a": 5.906, "b": 13.459, "c": 23.266}, "sites": [["Rb", "16g", 0.125, 0.125, 0.4443], ["Ag", "8a", 0.125, 0.125, 0.125], ["Nb", "8b", 0.125, 0.125, 0.625], ["S", "32h", 0.0917, 0.2737, 0.9322]], "relaxed_in": "r²SCAN+rVV10", "starting_structure": "a measured one from the Crystallography Open Database"}, "ground_state": {"method": "r²SCAN+rVV10", "program": "our DFT code", "energy_above_hull_meV_per_atom": 0, "magnetic_order": "none"}, "notes_on_the_results": {"notes": ["VASP then ran HSE06 on three of the defect's structures and on the perfect cell, with the atoms held. Those are the states that were stable in r²SCAN or might become so, and the hybrid hasn't tested any other charge. The valence-band top is the perfect cell's highest level, moved by r²SCAN's step from its k-point to the true top, and the gap of 3.1 eV is HSE06's by our DFT code.", "As the Fermi level rises through the gap, the defect's charge goes from 0 to −1. (0/−1) lies 0.89 eV above the valence-band top and 2.24 eV below the conduction-band bottom. No positive state was found to be stable in the gap (but no starting structure put a second hole into the first one's distortion).", "Counting from the valence-band top, the study from r²SCAN+rVV10's energies, in the same gap, has (0/−1) at 1.31 eV. That study's energy at a charge of 0 isn't plain r²SCAN's, whose self-interaction tends to spread a carrier. The trapped hole's energy is taken from its orbital, as calculated in the same structure without that carrier.", "At a charge of −1, it has 1 Nb at 1.82 Å and 1 Ag at 2.26 Å, where S had 1 Nb at 2.29 Å and 1 Ag at 2.54 Å, and lies 0.5 Å off the site. At a charge of 0, with one unpaired electron and 75% of the atoms' spin on one S, one N and one Ag, it has 1 Nb at 1.83 Å and 1 Ag at 2.17 Å, where S had 1 Nb at 2.29 Å and 1 Ag at 2.54 Å, and lies 0.5 Å off the site.", "At a charge of −1, HSE06 leaves a force of 0.9 eV/Å, net of any in the perfect cell, on an atom, so that state might gain up to some tenths of an eV by relaxing. With self-interaction taken out, the study in r²SCAN traps a hole 1.31 eV from the valence-band top, at a charge of 0. Methods can differ by half an eV or more on such a carrier, even on one structure.", "HSE06 often makes so wide a gap too narrow, by a few tenths of an eV or, in the widest, by over 2 eV, so levels may lie further from one edge or both than is given, and one just inside the true gap may be missed."]}, "run_times": {"this_property": ["Our DFT code, r²SCAN single point, 2 runs (16 atoms): 11 s (20 k-points) and 24 s (120 k-points) on 4 vCPUs (AMD EPYC).", "Our DFT code, r²SCAN single point with band energies (16 atoms, 20 k-points, bands at 64 k-points): 11 s on 16 vCPUs (AMD EPYC).", "Our DFT code, r²SCAN single point with band energies (16 atoms, 20 k-points, bands at 20 k-points): 22 s on 4 vCPUs (AMD EPYC).", "Our DFT code, HSE06 single point with band energies (16 atoms, 24 k-points, bands at 2 k-points): 3.4 min on 16 vCPUs (AMD EPYC).", "Our DFT code, r²SCAN single point with band energies (16 atoms, 75 k-points, bands at 4 k-points): 19 s on 4 vCPUs (AMD EPYC).", "Our DFT code, r²SCAN DFPT Γ-point phonons, permittivity and Born charges with their ground state (16 atoms, 40 k-points, further k-points of its own for the field's response): 55 s on 16 vCPUs (AMD EPYC).", "pydefect, finite-size charge corrections, 16 runs: 2 to 4 s each on 4 vCPUs, summing to 36 s.", "Its runs, timed or not, include those on the perfect crystal, and the semilocal search for the defect's structures."]}}